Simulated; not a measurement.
{"pair": "Ru–Lu", "atomic_numbers": [44, 71], "series": ["Short-range repulsion between Ru and another atom", "Short-range repulsion between Lu and another atom"], "about": "The energy of two neutral atoms as they're pushed together, over that of the separate atoms in the same method. It sets how an ion scatters and slows in plasma etching, sputtering and implantation. Each value is that of the lowest electronic state found with the nuclei at rest. A real collision can be too fast to stay in that state, and can eject electrons, and in a solid the neighbours change the last few eV.", "method": "All-electron calculations in PySCF, spin-unrestricted, with scalar relativity (spin-free X2C), Gaussian nuclei, density fitting and no spin–orbit coupling. The basis is Dyall's uncontracted all-electron triple-zeta one, to which we added even-tempered diffuse functions, and d and f functions in its gaps. It has no counterpoise correction. Of the functionals, r²SCAN is the main one, and only ωB97M-V has a term for dispersion.", "search": "At each distance r²SCAN searched the spins and the numbers of filled σ, π, δ and φ orbitals, in the like double-zeta basis, with real orbitals and the symmetry C2v. It moved one electron at a time, tried the neighbouring distances' configurations and orbitals, and tried opposite spins on the two atoms. The other methods ranked up to twelve of its configurations within 2 eV of its lowest, in that basis. Its own lowest few and each of theirs were then run in the triple-zeta basis, where each method gives its lowest. They all start from r²SCAN's orbitals, so they can miss a state that it puts higher or lacks, as where Hartree–Fock would part the two spins further, or slide into another of the same symmetry. No solution's stability was tested, so one may be a saddle point, and too high. For each free atom, up to eight within 2 eV were run in every method. A d-block atom was also run from every high-spin filling of its s and d orbitals, and of their hybrids. Under about 100 eV, Hartree–Fock then made a like search of its own for the pair, and gives the lower of its two results. MP2 and CCSD(T) weren't run on that search's states.", "correlated_methods": "CCSD(T) is unrestricted MP2 in the triple-zeta basis, plus the difference between CCSD(T) and MP2 in the double-zeta one, without its highest empty orbitals. For the pair it's the lowest over the configurations that are lowest in r²SCAN, ωB97M-V or MP2. A run with an amplitude over 0.6 has broken down, and isn't counted, for the pair or for an atom. CCSD(T) also needs the same Hartree–Fock determinant in both bases. So under 100 eV it isn't given where a jump in the difference between their MP2 correlation energies suggests otherwise, as at about 0.2% of points. MP2 and CCSD(T) correlate the outer 31 of the 115 electrons, and are given only at distances where a gap still lies between those and the rest. In MP2 tests of four heavy pairs that freeze shallow shells, that raised the repulsion by up to 4% at 20 to 110 eV, and by up to 16% at a few eV.", "formulas": "ZBL, Kr–C and Molière aren't calculations of this pair. They're the general screened Coulomb formulas that simulators of sputtering and implantation use, with the last two on Firsov's screening length, as in SDTrimSP's manual (Mutzke et al., report IPP 2019-02).", "numerical_checks": "A sample of 89 pairs was searched again, about twice as widely. Atoms with open d shells are the hardest to search, and there is one such atom in 39 of those pairs, and two in 14. Of the sample's 1845 distances, the second search was over 0.05 eV lower at 5 (at worst by 0.08 eV, for Mg–La at 2.2 Å, or 4% of its energy of 2.11 eV), and the first at 4 (at worst by 0.12 eV, for Br–Zr at 2 Å, or 7.1% of its energy of -1.67 eV). At 24 test geometries of 12 pairs, a much finer grid, exact integrals on the same density, and dropping fewer nearly dependent functions each moved r²SCAN's repulsion by at most 0.004 eV, and at most 0.7%.", "lab_check": "This sort of pair hasn't been checked against measurements, which we have only for pairs of noble gases. Pairs of noble gases missed our check against 26 curves of 14 pairs, which were fitted to the scattering of fast beams between 1954 and 1974, and mostly come from one review (Leonas, Sov. Phys. Usp. 15, 266 (1973)). At the middles of those curves, from 0.4 to 78 eV, r²SCAN's closest approach is off by a mean 5.4% (the mark was 5%, the signed mean is +3.7% and the worst 13%), CCSD(T)'s by 5.4% and the ZBL formula's by 9.7%. In its changes between pairs, of a mean 0.61 Å, r²SCAN is off by 21% (the mark was a third), with the right sign in 219 of the 222 over 0.1 Å.", "doubts": ["Some of these results are doubtful; see the notes after them."], "free_atoms_in_r²SCAN": {"Ru": {"spin": 4, "highest_filled_level_eV": -4.29}, "Lu": {"spin": 1, "highest_filled_level_eV": -2.62}}, "energies_eV": [{"distance_Å": 0.35, "r²SCAN": 10418.3, "LDA": 10397.0, "PBE0": 10412.9, "ωB97M-V": 10418.1, "Hartree–Fock": 10422.5, "ZBL": 11429.2, "Kr–C": 10270.4, "Molière": 11766.9}, {"distance_Å": 0.4, "r²SCAN": 7118.0, "LDA": 7100.0, "PBE0": 7113.8, "ωB97M-V": 7118.4, "Hartree–Fock": 7122.3, "ZBL": 7851.8, "Kr–C": 6987.0, "Molière": 8374.6}, {"distance_Å": 0.45, "r²SCAN": 4973.2, "LDA": 4958.3, "PBE0": 4969.7, "ωB97M-V": 4972.9, "Hartree–Fock": 4975.7, "ZBL": 5547.6, "Kr–C": 4883.1, "Molière": 6084.9}, {"distance_Å": 0.5, "r²SCAN": 3483.8, "LDA": 3472.4, "PBE0": 3481.3, "ωB97M-V": 3483.7, "Hartree–Fock": 3483.9, "MP2": 3488.6, "CCSD(T)": 3487.7, "ZBL": 4009.5, "Kr–C": 3489.5, "Molière": 4489.1}, {"distance_Å": 0.6, "r²SCAN": 1824.3, "LDA": 1816.4, "PBE0": 1823.3, "ωB97M-V": 1825.1, "Hartree–Fock": 1825.7, "ZBL": 2207.6, "Kr–C": 1878.7, "Molière": 2523.8}, {"distance_Å": 0.7, "r²SCAN": 1028.8, "LDA": 1022.5, "PBE0": 1028.3, "ωB97M-V": 1029.8, "Hartree–Fock": 1032.0, "ZBL": 1281.3, "Kr–C": 1066.7, "Molière": 1462.5}, {"distance_Å": 0.8, "r²SCAN": 595.8, "LDA": 590.7, "PBE0": 595.8, "ωB97M-V": 597.1, "Hartree–Fock": 600.6, "ZBL": 773.6, "Kr–C": 629.1, "Molière": 865.7}, {"distance_Å": 0.9, "r²SCAN": 347.2, "LDA": 343.0, "PBE0": 347.5, "ωB97M-V": 348.6, "Hartree–Fock": 352.8, "MP2": 345.9, "CCSD(T)": 348.7, "ZBL": 482.0, "Kr–C": 381.3, "Molière": 520.7}, {"distance_Å": 1.0, "r²SCAN": 204.0, "LDA": 200.6, "PBE0": 204.7, "ωB97M-V": 205.5, "Hartree–Fock": 210.1, "MP2": 202.3, "CCSD(T)": 205.4, "ZBL": 308.3, "Kr–C": 235.8, "Molière": 317.1}, {"distance_Å": 1.1, "r²SCAN": 120.8, "LDA": 117.9, "PBE0": 121.6, "ωB97M-V": 122.2, "Hartree–Fock": 127.2, "MP2": 118.8, "CCSD(T)": 122.1, "ZBL": 201.8, "Kr–C": 148.0, "Molière": 195.1}, {"distance_Å": 1.2, "r²SCAN": 71.32, "LDA": 68.56, "PBE0": 72.06, "ωB97M-V": 72.66, "Hartree–Fock": 77.77, "MP2": 69.19, "CCSD(T)": 72.44, "ZBL": 134.9, "Kr–C": 93.98, "Molière": 121.0}, {"distance_Å": 1.3, "r²SCAN": 41.2, "LDA": 38.56, "PBE0": 41.93, "ωB97M-V": 42.46, "Hartree–Fock": 47.69, "MP2": 39.07, "CCSD(T)": 42.22, "ZBL": 91.85, "Kr–C": 60.21, "Molière": 75.6}, {"distance_Å": 1.4, "r²SCAN": 22.7, "LDA": 20.12, "PBE0": 23.39, "ωB97M-V": 23.9, "Hartree–Fock": 29.18, "MP2": 20.55, "CCSD(T)": 23.61, "ZBL": 63.63, "Kr–C": 38.85, "Molière": 47.51}, {"distance_Å": 1.5, "r²SCAN": 11.38, "LDA": 8.877, "PBE0": 12.04, "ωB97M-V": 12.55, "Hartree–Fock": 17.75, "MP2": 9.659, "CCSD(T)": 12.17, "ZBL": 44.77, "Kr–C": 25.22, "Molière": 30.01}, {"distance_Å": 1.6, "r²SCAN": 4.597, "LDA": 2.168, "PBE0": 5.238, "ωB97M-V": 5.683, "Hartree–Fock": 10.8, "MP2": 2.945, "CCSD(T)": 5.267, "ZBL": 31.94, "Kr–C": 16.45, "Molière": 19.04}, {"distance_Å": 1.8, "r²SCAN": -1.403, "LDA": -3.696, "PBE0": -0.79, "ωB97M-V": -0.462, "Hartree–Fock": 4.214, "MP2": -2.7, "CCSD(T)": -0.945, "ZBL": 16.85, "Kr–C": 7.085, "Molière": 7.749}, {"distance_Å": 2.0, "r²SCAN": -3.512, "LDA": -5.464, "PBE0": -3.0, "ωB97M-V": -2.771, "Hartree–Fock": 1.672, "MP2": -4.653, "CCSD(T)": -3.288, "ZBL": 9.242, "Kr–C": 3.091, "Molière": 3.194}], "closest_approach": {"about": "The turning point of a head-on collision with that energy in the centre-of-mass frame, by interpolating each method's energies.", "values": [{"energy_eV": 1, "distance_Å": {"r²SCAN": 1.693, "LDA": 1.626, "PBE0": 1.716, "ωB97M-V": 1.73, "MP2": 1.648, "CCSD(T)": 1.713, "ZBL": 2.819, "Kr–C": 2.276, "Molière": 2.265}, "formulas'_errors_in_%_of_r²SCAN's_distance": {"ZBL": 66.5, "Kr–C": 34.4, "Molière": 33.8}, "of_the_methods_but_Hartree–Fock": {"spread_in_%_of_r²SCAN's_distance": 6.1, "against_ZBL": "all stop the atoms closer together"}}, {"energy_eV": 3, "distance_Å": {"r²SCAN": 1.636, "LDA": 1.583, "PBE0": 1.652, "ωB97M-V": 1.664, "Hartree–Fock": 1.873, "MP2": 1.599, "CCSD(T)": 1.652, "ZBL": 2.402, "Kr–C": 2.007, "Molière": 2.014}, "formulas'_errors_in_%_of_r²SCAN's_distance": {"ZBL": 46.8, "Kr–C": 22.7, "Molière": 23.1}, "of_the_methods_but_Hartree–Fock": {"spread_in_%_of_r²SCAN's_distance": 4.9, "against_ZBL": "all stop the atoms closer together"}}, {"energy_eV": 10, "distance_Å": {"r²SCAN": 1.516, "LDA": 1.487, "PBE0": 1.525, "ωB97M-V": 1.531, "Hartree–Fock": 1.616, "MP2": 1.496, "CCSD(T)": 1.526, "ZBL": 1.973, "Kr–C": 1.718, "Molière": 1.743}, "formulas'_errors_in_%_of_r²SCAN's_distance": {"ZBL": 30.1, "Kr–C": 13.3, "Molière": 14.9}, "of_the_methods_but_Hartree–Fock": {"spread_in_%_of_r²SCAN's_distance": 2.9, "against_ZBL": "all stop the atoms closer together"}}, {"energy_eV": 30, "distance_Å": {"r²SCAN": 1.355, "LDA": 1.34, "PBE0": 1.359, "ωB97M-V": 1.361, "Hartree–Fock": 1.394, "MP2": 1.343, "CCSD(T)": 1.36, "ZBL": 1.619, "Kr–C": 1.46, "Molière": 1.5}, "formulas'_errors_in_%_of_r²SCAN's_distance": {"ZBL": 19.5, "Kr–C": 7.8, "Molière": 10.7}, "of_the_methods_but_Hartree–Fock": {"spread_in_%_of_r²SCAN's_distance": 1.5, "against_ZBL": "all stop the atoms closer together"}}, {"energy_eV": 100, "distance_Å": {"r²SCAN": 1.136, "LDA": 1.131, "PBE0": 1.138, "ωB97M-V": 1.139, "Hartree–Fock": 1.149, "MP2": 1.132, "CCSD(T)": 1.138, "ZBL": 1.277, "Kr–C": 1.186, "Molière": 1.24}, "formulas'_errors_in_%_of_r²SCAN's_distance": {"ZBL": 12.4, "Kr–C": 4.4, "Molière": 9.2}, "of_the_methods_but_Hartree–Fock": {"spread_in_%_of_r²SCAN's_distance": 0.7, "against_ZBL": "all stop the atoms closer together"}}, {"energy_eV": 300, "distance_Å": {"r²SCAN": 0.927, "LDA": 0.925, "PBE0": 0.928, "ωB97M-V": 0.928, "Hartree–Fock": 0.931, "MP2": 0.927, "CCSD(T)": 0.929, "ZBL": 1.006, "Kr–C": 0.949, "Molière": 1.011}, "formulas'_errors_in_%_of_r²SCAN's_distance": {"ZBL": 8.5, "Kr–C": 2.4, "Molière": 9.1}, "of_the_methods_but_Hartree–Fock": {"spread_in_%_of_r²SCAN's_distance": 0.4, "against_ZBL": "all stop the atoms closer together"}}, {"energy_eV": 1000, "distance_Å": {"r²SCAN": 0.705, "LDA": 0.704, "PBE0": 0.705, "ωB97M-V": 0.705, "Hartree–Fock": 0.706, "ZBL": 0.748, "Kr–C": 0.712, "Molière": 0.772}, "formulas'_errors_in_%_of_r²SCAN's_distance": {"ZBL": 6.1, "Kr–C": 1.0, "Molière": 9.5}, "of_the_methods_but_Hartree–Fock": {"spread_in_%_of_r²SCAN's_distance": 0.2, "against_ZBL": "all stop the atoms closer together"}}, {"energy_eV": 3000, "distance_Å": {"r²SCAN": 0.522, "LDA": 0.521, "PBE0": 0.522, "ωB97M-V": 0.522, "Hartree–Fock": 0.522, "ZBL": 0.547, "Kr–C": 0.523, "Molière": 0.569}, "formulas'_errors_in_%_of_r²SCAN's_distance": {"ZBL": 4.9, "Kr–C": 0.3, "Molière": 9.1}, "of_the_methods_but_Hartree–Fock": {"spread_in_%_of_r²SCAN's_distance": 0.1, "against_ZBL": "all stop the atoms closer together"}}]}, "momentum_transfer_cross_section": {"about": "The classical scattering integral of 1 − cos θ over the impact area, at that energy in the centre-of-mass frame, by our own quadrature. A calculated curve counts only where it's positive, so the pair's attraction is left out. The nuclear stopping is the energy that the moving atom loses to one at rest, integrated over the impact area, and so is that area times half its loss in a head-on collision. It's for the elements' mean masses, and leaves out electronic stopping.", "values": [{"energy_eV": 100, "area_Å²": {"r²SCAN": 4.57, "LDA": 4.52, "PBE0": 4.58, "ωB97M-V": 4.59, "MP2": 4.53, "CCSD(T)": 4.59, "ZBL": 5.89, "Kr–C": 5.01, "Molière": 5.4}, "formulas'_errors_in_%_of_r²SCAN's_area": {"ZBL": 29.0, "Kr–C": 9.6, "Molière": 18.3}, "nuclear_stopping": {"Ru on Lu": {"energy_in_the_laboratory_eV": 158, "eV_Å²": {"r²SCAN": 335.0, "ZBL": 432.0}}, "Lu on Ru": {"energy_in_the_laboratory_eV": 273, "eV_Å²": {"r²SCAN": 579.0, "ZBL": 747.0}}}}, {"energy_eV": 300, "area_Å²": {"r²SCAN": 3.12, "LDA": 3.1, "PBE0": 3.12, "ωB97M-V": 3.12, "MP2": 3.11, "CCSD(T)": 3.12, "ZBL": 3.72, "Kr–C": 3.29, "Molière": 3.68}, "formulas'_errors_in_%_of_r²SCAN's_area": {"ZBL": 19.5, "Kr–C": 5.6, "Molière": 18.1}, "nuclear_stopping": {"Ru on Lu": {"energy_in_the_laboratory_eV": 473, "eV_Å²": {"r²SCAN": 685.0, "ZBL": 818.0}}, "Lu on Ru": {"energy_in_the_laboratory_eV": 819, "eV_Å²": {"r²SCAN": 1190.0, "ZBL": 1420.0}}}}, {"energy_eV": 1000, "area_Å²": {"r²SCAN": 1.87, "LDA": 1.87, "PBE0": 1.87, "ωB97M-V": 1.87, "ZBL": 2.12, "Kr–C": 1.92, "Molière": 2.23}, "formulas'_errors_in_%_of_r²SCAN's_area": {"ZBL": 13.2, "Kr–C": 2.3, "Molière": 19.0}, "nuclear_stopping": {"Ru on Lu": {"energy_in_the_laboratory_eV": 1578, "eV_Å²": {"r²SCAN": 1370.0, "ZBL": 1550.0}}, "Lu on Ru": {"energy_in_the_laboratory_eV": 2731, "eV_Å²": {"r²SCAN": 2370.0, "ZBL": 2690.0}}}}, {"energy_eV": 3000, "area_Å²": {"r²SCAN": 1.06, "LDA": 1.06, "PBE0": 1.06, "ωB97M-V": 1.06, "ZBL": 1.18, "Kr–C": 1.07, "Molière": 1.27}, "formulas'_errors_in_%_of_r²SCAN's_area": {"ZBL": 10.9, "Kr–C": 1.2, "Molière": 20.1}, "nuclear_stopping": {"Ru on Lu": {"energy_in_the_laboratory_eV": 4733, "eV_Å²": {"r²SCAN": 2330.0, "ZBL": 2590.0}}, "Lu on Ru": {"energy_in_the_laboratory_eV": 8193, "eV_Å²": {"r²SCAN": 4040.0, "ZBL": 4480.0}}}}]}, "electronic_states": {"about": "In r²SCAN. The screening is the energy as a share of the bare nuclei's repulsion. The spin is the excess of electrons with one spin over those with the other, or 2S. Where S² is well over S(S + 1), the determinant mixes several spin states, and its spin needn't be the true ground state's. Other methods' spins are given where their lowest configuration's differs. A dipole is positive if the second atom's end is. The next configuration's energy is over the lowest's, and is given only where one that was run lies within 1 eV. It has to differ in its numbers of σ, π, δ or φ electrons, or of doubly filled orbitals.", "values": [{"distance_Å": 0.35, "screening": 0.0811, "electrons": "40 σ, 48 π, 23 δ, 4 φ", "spin": 1, "S²": 0.76, "highest_filled_level_eV": -5.5, "dipole_D": 0.23, "next_configuration_eV": 0.38, "starts_tried": 19}, {"distance_Å": 0.4, "screening": 0.0633, "electrons": "41 σ, 48 π, 22 δ, 4 φ", "spin": 3, "S²": 3.76, "highest_filled_level_eV": -2.72, "dipole_D": 2.48, "next_configuration_eV": 0.81, "starts_tried": 20}, {"distance_Å": 0.45, "screening": 0.0497, "electrons": "43 σ, 48 π, 20 δ, 4 φ", "spin": 1, "S²": 0.75, "highest_filled_level_eV": -3.05, "dipole_D": -1.32, "next_configuration_eV": 0.25, "starts_tried": 18}, {"distance_Å": 0.5, "screening": 0.0387, "electrons": "43 σ, 48 π, 20 δ, 4 φ", "spin": 1, "S²": 0.75, "highest_filled_level_eV": -2.13, "dipole_D": 1.28, "next_configuration_eV": 0.15, "starts_tried": 12}, {"distance_Å": 0.6, "screening": 0.0243, "electrons": "42 σ, 49 π, 20 δ, 4 φ", "spin": 1, "S²": 0.75, "highest_filled_level_eV": -1.87, "dipole_D": 0.62, "next_configuration_eV": 0.02, "starts_tried": 8}, {"distance_Å": 0.7, "screening": 0.016, "electrons": "43 σ, 48 π, 20 δ, 4 φ", "spin": 1, "S²": 0.76, "highest_filled_level_eV": -2.09, "dipole_D": 2.76, "next_configuration_eV": 0.2, "starts_tried": 8}, {"distance_Å": 0.8, "screening": 0.0106, "electrons": "43 σ, 48 π, 20 δ, 4 φ", "spin": 1, "S²": 0.76, "highest_filled_level_eV": -2.45, "dipole_D": 2.29, "next_configuration_eV": 0.76, "starts_tried": 6}, {"distance_Å": 0.9, "screening": 0.00695, "electrons": "43 σ, 48 π, 20 δ, 4 φ", "spin": 1, "S²": 0.75, "highest_filled_level_eV": -2.63, "dipole_D": 2.51, "next_configuration_eV": 0.99, "starts_tried": 6}, {"distance_Å": 1.0, "screening": 0.00454, "electrons": "43 σ, 48 π, 20 δ, 4 φ", "spin": 1, "S²": 0.75, "highest_filled_level_eV": -2.7, "dipole_D": 2.78, "starts_tried": 6}, {"distance_Å": 1.1, "screening": 0.00295, "electrons": "43 σ, 48 π, 20 δ, 4 φ", "spin": 1, "S²": 0.76, "highest_filled_level_eV": -2.75, "dipole_D": 2.92, "starts_tried": 6}, {"distance_Å": 1.2, "screening": 0.0019, "electrons": "43 σ, 48 π, 20 δ, 4 φ", "spin": 1, "S²": 0.76, "highest_filled_level_eV": -2.83, "dipole_D": 2.82, "starts_tried": 6}, {"distance_Å": 1.3, "screening": 0.00119, "electrons": "43 σ, 48 π, 20 δ, 4 φ", "spin": 1, "S²": 0.76, "highest_filled_level_eV": -2.96, "dipole_D": 2.42, "starts_tried": 8}, {"distance_Å": 1.4, "screening": 0.000706, "electrons": "43 σ, 48 π, 20 δ, 4 φ", "spin": 1, "S²": 0.75, "highest_filled_level_eV": -3.14, "dipole_D": 1.9, "starts_tried": 13}, {"distance_Å": 1.5, "screening": 0.000379, "electrons": "43 σ, 48 π, 20 δ, 4 φ", "spin": 1, "S²": 0.75, "highest_filled_level_eV": -3.35, "dipole_D": 1.41, "starts_tried": 13}, {"distance_Å": 1.6, "screening": 0.000163, "electrons": "43 σ, 48 π, 20 δ, 4 φ", "spin": 1, "S²": 0.75, "highest_filled_level_eV": -3.58, "dipole_D": 1.04, "starts_tried": 14}, {"distance_Å": 1.8, "screening": -5.61e-05, "electrons": "43 σ, 48 π, 20 δ, 4 φ", "spin": 1, "S²": 0.76, "highest_filled_level_eV": -3.82, "dipole_D": 0.94, "next_configuration_eV": 0.37, "starts_tried": 18}, {"distance_Å": 2.0, "screening": -0.000156, "electrons": "44 σ, 48 π, 19 δ, 4 φ", "spin": 1, "S²": 0.78, "highest_filled_level_eV": -4.3, "dipole_D": 1.04, "next_configuration_eV": 0.83, "starts_tried": 14}]}, "convergence_with_the_basis": [{"distance_Å": 0.5, "r²SCAN_eV": {"double_zeta": 3515.7, "triple_zeta": 3483.8, "quadruple_zeta": 3476.5}, "triple_over_quadruple_in_%": 0.2}, {"distance_Å": 0.9, "r²SCAN_eV": {"double_zeta": 352.5, "triple_zeta": 347.2, "quadruple_zeta": 345.1}, "triple_over_quadruple_in_%": 0.6}, {"distance_Å": 1.4, "r²SCAN_eV": {"double_zeta": 22.97, "triple_zeta": 22.7, "quadruple_zeta": 22.46}, "triple_over_quadruple_in_%": 1.1}, {"distance_Å": 1.6, "r²SCAN_eV": {"double_zeta": 4.66, "triple_zeta": 4.597, "quadruple_zeta": 4.535}, "triple_over_quadruple_in_%": 1.4}], "against_VASP": {"about": "How close VASP's PAW files can come. These are other runs than those above: r²SCAN without spin and with Fermi smearing of 0.3 eV, for the pair and its atoms, so that both codes treat spin and occupations alike. The values are free energies. VASP had its PBE-made files, a cubic box of 11 Å and the stated cutoff. Its error is against PySCF with all electrons, and includes those of its frozen cores, its overlapping spheres, its cutoff and its box, and that of PySCF's basis. The box's reached 3.5% in tests with Cs, at 3 eV. VASP's error is given as a percentage only where the all-electron repulsion is over 3 eV. A null is a run that didn't converge or finish, as VASP's may not where its spheres overlap far.", "values": [{"distance_Å": 1.1, "all_electrons_eV": 119.6, "VASP_eV": {"Ru and Lu_3 at 400 eV": 47.25, "Ru_pv and Lu at 400 eV": 147.4, "Ru_sv_GW and Lu at 900 eV": 209.6}, "error_in_%": {"Ru and Lu_3 at 400 eV": -60.5, "Ru_pv and Lu at 400 eV": 23.2, "Ru_sv_GW and Lu at 900 eV": 75.2}}, {"distance_Å": 1.2, "all_electrons_eV": 70.09, "VASP_eV": {"Ru and Lu_3 at 400 eV": 26.45, "Ru_pv and Lu at 400 eV": 88.68, "Ru_sv_GW and Lu at 900 eV": 125.1}, "error_in_%": {"Ru and Lu_3 at 400 eV": -62.3, "Ru_pv and Lu at 400 eV": 26.5, "Ru_sv_GW and Lu at 900 eV": 78.5}}, {"distance_Å": 1.3, "all_electrons_eV": 39.97, "VASP_eV": {"Ru and Lu_3 at 400 eV": 13.99, "Ru_pv and Lu at 400 eV": 52.12, "Ru_sv_GW and Lu at 900 eV": 70.6}, "error_in_%": {"Ru and Lu_3 at 400 eV": -65.0, "Ru_pv and Lu at 400 eV": 30.4, "Ru_sv_GW and Lu at 900 eV": 76.6}}, {"distance_Å": 1.4, "all_electrons_eV": 21.47, "VASP_eV": {"Ru and Lu_3 at 400 eV": 6.492, "Ru_pv and Lu at 400 eV": 28.64, "Ru_sv_GW and Lu at 900 eV": 37.12}, "error_in_%": {"Ru and Lu_3 at 400 eV": -69.8, "Ru_pv and Lu at 400 eV": 33.4, "Ru_sv_GW and Lu at 900 eV": 72.9}}, {"distance_Å": 1.5, "all_electrons_eV": 10.15, "VASP_eV": {"Ru and Lu_3 at 400 eV": 1.929, "Ru_pv and Lu at 400 eV": 14.42, "Ru_sv_GW and Lu at 900 eV": 17.64}, "error_in_%": {"Ru and Lu_3 at 400 eV": -81.0, "Ru_pv and Lu at 400 eV": 42.1, "Ru_sv_GW and Lu at 900 eV": 73.8}}, {"distance_Å": 1.6, "all_electrons_eV": 3.359, "VASP_eV": {"Ru and Lu_3 at 400 eV": -0.855, "Ru_pv and Lu at 400 eV": 6.119, "Ru_sv_GW and Lu at 900 eV": 6.853}, "error_in_%": {"Ru and Lu_3 at 400 eV": -125.5, "Ru_pv and Lu at 400 eV": 82.2, "Ru_sv_GW and Lu at 900 eV": 104.0}}, {"distance_Å": 1.8, "all_electrons_eV": -2.816, "VASP_eV": {"Ru and Lu_3 at 400 eV": -3.668, "Ru_pv and Lu at 400 eV": -1.567, "Ru_sv_GW and Lu at 900 eV": -2.0}}, {"distance_Å": 2.0, "all_electrons_eV": -4.727, "VASP_eV": {"Ru and Lu_3 at 400 eV": -4.906, "Ru_pv and Lu at 400 eV": -4.315, "Ru_sv_GW and Lu at 900 eV": -4.505}}, {"distance_Å": 2.2, "all_electrons_eV": -5.041, "VASP_eV": {"Ru and Lu_3 at 400 eV": -5.153, "Ru_pv and Lu at 400 eV": -4.93, "Ru_sv_GW and Lu at 900 eV": -4.962}}, {"distance_Å": 2.4, "all_electrons_eV": -4.628, "VASP_eV": {"Ru and Lu_3 at 400 eV": -4.692, "Ru_pv and Lu at 400 eV": -4.581, "Ru_sv_GW and Lu at 900 eV": -4.587}}]}, "notes_on_the_results": {"doubts": ["At 1.5, 1.6, 1.8 Å a coupled-cluster amplitude is over 0.25, so one determinant describes the pair poorly, and MP2 and CCSD(T) are less sure there.", "At 1.4, 1.5, 1.6, 1.8 Å MP2 is over 1.5 eV and over 10% from CCSD(T), so its second order isn't enough there."]}, "run_times": ["a free atom's levels in PySCF, in r²SCAN and then Hartree–Fock, to choose its frozen core, 2 runs (1 atoms): 18 to 31 s each on 16 vCPUs (AMD EPYC).", "all-electron runs of a free atom in PySCF: a search of its configurations in r²SCAN, and then LDA, PBE0, ωB97M-V, Hartree–Fock, MP2 and CCSD(T), 2 runs (1 atoms): 133 to 147 s each on 16 vCPUs (AMD EPYC).", "all-electron runs of the pair at each distance in PySCF: a search of its configurations in r²SCAN, and then LDA, PBE0, ωB97M-V, Hartree–Fock, MP2 and CCSD(T) (2 atoms): 12,311 s on 32 vCPUs (Intel Xeon).", "a search of the pair's configurations, in all-electron Hartree–Fock in PySCF (2 atoms): 6,464 s on 32 vCPUs (Intel Xeon).", "all-electron runs of a free atom in PySCF, from each high-spin filling of its s and d orbitals: r²SCAN, LDA, PBE0, ωB97M-V, Hartree–Fock, MP2 and CCSD(T), 2 runs (1 atoms): 289 to 337 s each on 16 vCPUs (Intel Xeon).", "all-electron r²SCAN single points without spin in PySCF, of the pair and its atoms (2 atoms): 417 s on 16 vCPUs (AMD EPYC)."]}